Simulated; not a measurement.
{"formula": "Ca2FePdN", "space_group": "P4/mmm", "property": "plasma frequency and Fermi velocity", "method": {"name": "r²SCAN", "program": "The DFT code and BoltzTraP2 26.3.1", "known_error": "In our tests on 28 metals, its plasma frequencies missed the measured ones by 13% in the median and were mostly too high, most of all in the magnets Fe and FeSn, at 1.7 and 2.6 times the measured."}, "notes": ["BoltzTraP2 interpolated the bands from 726 irreducible k-points. The sums over the Fermi surface are at 300 K, without spin–orbit coupling. The plasma frequency is Drude's, unscreened. All electrons are taken to have one mean free path λ, which isn't calculated. Correlations that make electrons heavier are left out.", "These are the figures of the magnetic order that is given, and can change much with that order.", "The remaining notes are on the crystal's structure and ground state.", "r²SCAN can give a metal moments that are too large, or that the real one lacks, and can choose the wrong order.", "r²SCAN puts the magnetic metals Cr, Fe and Co too low in energy beside many of their compounds, so this crystal's energy above the hull may be too high."], "values": {"plasma_frequency_eV": 1.88, "rms_fermi_velocity_1e5_m_per_s": 4.48, "resistivity_times_mean_free_path_1e-16_ohm_m2": 66.6, "lowest_plasma_frequency_eV": 1.67, "highest_plasma_frequency_eV": 2.23, "resistivity_times_mean_free_path_along_best_axis_1e-16_ohm_m2": 54.1, "resistivity_times_mean_free_path_along_worst_axis_1e-16_ohm_m2": 75.2}, "structure": {"cell": {"a": 4.982, "c": 3.647}, "sites": [["Ca", "2e", 0, 0.5, 0.5], ["Fe", "1a", 0, 0, 0], ["Pd", "1c", 0.5, 0.5, 0], ["N", "1b", 0, 0, 0.5]], "relaxed_in": "r²SCAN", "starting_structure": "a calculated one from the Alexandria database"}, "ground_state": {"method": "r²SCAN", "program": "dft", "energy_above_hull_meV_per_atom": 47, "magnetic_order": "antiferromagnetic"}, "notes_on_the_results": {"notes": ["The plasma frequency is 1.67 eV in the ab plane and 2.23 along c, with a root mean square of 1.88. On their own k-mesh, these sums have 0.12 states per eV and atom at the Fermi level.", "The resistivity times λ is 75.2 × 10⁻¹⁶ Ω m² in the ab plane and 54.1 along c, with a harmonic mean of 66.6."]}, "run_times": {"this_property": ["r²SCAN single point with band energies, 7 runs (10 atoms, 8×8×8 k-mesh, spin-polarised): from 22 s (bands at 59 k-points) to 55 s (bands at 320 k-points) on 16 vCPUs, summing to 4.2 min.", "BoltzTraP2, band interpolation and Boltzmann transport, 4 runs (10 atoms, 10 bands): from 3 s (126 irreducible k-points) to 9 s (726 irreducible k-points) on 4 vCPUs (AMD EPYC), summing to 21 s.", "Together these used 68 vCPU-minutes."]}}